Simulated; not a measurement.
{"formula": "Sr3AlSb3", "space_group": "Pnma", "property": "effective masses", "method": {"name": "r²SCAN+rVV10 without spin–orbit coupling or phonons, as the bare bands' conductivity masses, averaged over each edge's carriers at 300 K", "program": "The DFT code and BoltzTraP2 26.3.1", "known_error": "In our tests against HSE06 with spin–orbit coupling, r²SCAN's mean masses were 8% off for the electrons of 12 semiconductors and 13% off for the holes of nine, which were mostly too light."}, "notes": ["A carrier's mass is the harmonic mean over directions.", "The distance to the next band is the least at one k-point, among the states within 0.1 eV of the edge.", "Spin–orbit coupling on its heavy atoms can change the masses markedly.", "The remaining notes are on the crystal's structure and ground state.", "Without spin–orbit coupling, a narrow gap in r²SCAN+rVV10 of a compound of Sb, Te, Hg or Tl can be too wide as well as too narrow.", "With spin–orbit coupling a gap in r²SCAN+rVV10 is usually too narrow, so it needn't be nearer the real one than the gap without."], "caution": "The crystal's structure or ground state is in some doubt; see the notes after the results.", "structure": {"cell": {"a": 13.489, "b": 4.672, "c": 14.79}, "sites": [["Sr", "4c", 0.065, 0.25, 0.1085], ["Sr", "4c", 0.2727, 0.25, 0.2807], ["Sr", "4c", 0.355, 0.25, 0.9918], ["Al", "4c", 0.0675, 0.25, 0.7039], ["Sb", "4c", 0.0345, 0.25, 0.3451], ["Sb", "4c", 0.1082, 0.25, 0.8856], ["Sb", "4c", 0.2467, 0.25, 0.619]], "relaxed_in": "r²SCAN+rVV10", "starting_structure": "a guess, made by putting other elements into another crystal's structure, and relaxing or resizing it with learned potentials"}, "values": {"electron_mass_mₑ": 0.36, "electron_masses_by_direction_mₑ": {"along b": 0.15, "along a": 0.82, "along c": 2.0}, "electron_density_of_states_mass_mₑ": 0.65, "effective_density_of_conduction_states_at_300_K_per_cm3": 1.3e+19, "conduction_bottom_at": "Γ", "distance_to_the_next_conduction_band_eV": 0.0, "hole_mass_mₑ": 0.4, "hole_masses_by_direction_mₑ": {"along b": 0.19, "along c": 0.89, "along a": 0.99}, "hole_density_of_states_mass_mₑ": 0.51, "effective_density_of_valence_states_at_300_K_per_cm3": 9.1e+18, "valence_top_at": "Γ", "distance_to_the_next_valence_band_eV": 0.03}, "ground_state": {"method": "r²SCAN+rVV10", "program": "dft", "energy_above_hull_meV_per_atom": 12, "magnetic_order": "none"}, "notes_on_the_results": {"notes": ["The remaining notes are on the crystal's structure and ground state.", "The crystal lies 12 meV per atom above another structure of this formula, one from the Materials Project in space group Cmce.", "The ground state's band edges weren't searched for again with spin–orbit coupling, so its gap with that may be too wide."]}, "run_times": {"this_property": ["r²SCAN+rVV10 single point with band energies, 6 runs (28 atoms, 32 k-points): from 43 s (bands at 20 k-points) to 3.4 min (bands at 157 k-points) on 16 vCPUs (Intel Xeon), summing to 12 min.", "BoltzTraP2, band interpolation and Boltzmann transport (28 atoms, 10 bands, 470 irreducible k-points): 12 s on 4 vCPUs (AMD EPYC).", "Together these used 3.2 vCPU-hours."]}}